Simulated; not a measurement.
{"what": "The least recoil energy that knocks F off a surface, as in sputtering and in the ion step of plasma atomic layer etching", "surface": "GaN(0001), with three F for every four top Ga atoms", "kick": "It's given to the F atom, along the outward normal.", "series": "Other records change the material, its ending, the modifier, its coverage, the kicked atoms or the angle.", "method": "Born–Oppenheimer molecular dynamics in plane-wave PAW DFT, with r²SCAN in VASP, a cutoff of 400 eV and no dipole correction. It has Γ alone, Gaussian smearing of 0.08 eV, whose free energy it follows, and the PAW files F, Ga_d, H and N.", "search": "The kicked atoms are given one common velocity, and the rest start still, at 0 K. Velocity Verlet moves them on VASP's forces, with no thermostat and a time step that keeps each move under about 0.1 Å. As bonds stretch, the electrons are solved again from spin-polarised starts, and a lower state is taken. A trial near the threshold then goes back to about where that state became the lower. The energy that it still gains is added to the outward motion of the kicked atoms and their ligands. A trial ends once the leading atom has turned back, or has come clear, with whatever it carries, by 2.5 Å more than the covalent radii's sum and at least 4 Å, or by 0.8 Å less once it's over the whole slab and pulled by under 0.2 eV/Å. One that does neither in 1.6 ps or 700 steps, or that nears the slab's next image, counts as not leaving. One that is clear counts as leaving if it has energy to spare. That is its kinetic energy along the normal, less the binding that remains and the numerical drift of the total energy, of which a hot molecule, or one with atoms that weren't kicked, is charged only its rise's share. The binding comes from the slab and the fragment calculated apart, each neutral and as it stands. Kicks are tried until one that takes it off and one that doesn't lie within 6%. That assumes that a stronger kick never does less, which can fail where the atom runs into others or can take them with it. Where that seemed likely, a weaker kick was tried too.", "limits": "This is one site and one direction, and counts only the first flight. What leaves is taken to be neutral, and the electrons stay in their lowest state that was found. Their total spin is free to change, which a real flight may be too quick for, and would then cost more. There are no vibrations, which would spread the threshold, and no spin–orbit coupling, which would lower it for a heavy open-shell atom. It isn't the ion energy at which sputtering begins, since an ion passes on only part of its energy, and that has to be turned outwards.", "check_against_measurements": "Three thresholds in r²SCAN were checked against electron-beam damage. A threshold's largest part is the energy to free an atom, which was checked by 24 elements' cohesive energies, without zero-point or spin–orbit terms. In r²SCAN those are a mean of 0.36 eV (6%) off, and the differences between elements 0.51 eV (25%), of which 94% have the right sign. The three thresholds meet the marks that were set beforehand, and those differences miss theirs, of 20%. Neither check has a surface of this sort, so it's unchecked.", "slab": "Ga₄₈F₉H₉N₄₈, over 105 Å². The slab was cut from the bulk crystal, with 4 bilayers, and H on three in four of the back's N atoms, which fills its bands. The lowest 2 bilayers and those H are held. The top's arrangement is the lowest in DFT of several that annealing with the learned potential PET-MAD-S proposed. The slab is undoped, so the field of the crystal's spontaneous polarisation isn't screened by carriers. In the pattern that was calculated for this cell, two F in three lean into uneven bridges. Its lattice is r²SCAN+rVV10's, from our DFT code. Its free atoms were relaxed in r²SCAN in VASP, to a largest force of 0.04 eV/Å.", "threshold_in_r²SCAN": {"eV": 6.16, "between_eV": [5.848, 6.17], "found": "where the spare energy vanishes, by interpolation", "the_F_leaves_just_above_it_as": "F", "ratio_to_the_frozen_removal_energy": 1.04}, "doubts": ["Some of these results are doubtful; see the notes after them."], "the_kicked_atoms": {"about": "In r²SCAN, before the kick. Bonds are judged by distance, up to 1.25 times the covalent radii's sum, but none is counted between a compound's cations, and only one for an H on a non-metal. Bader's charges scatter by about 0.1 e between like atoms.", "kicked_mass_Da": 19.0, "depth_of_the_F_under_the_highest_atom_Å": 0.5, "bonds_to_the_rest_Å": {"F–Ga": [1.97, 2.19]}, "Bader_charges_e": {"the_kicked_F": -0.76, "mean_of_the_atoms_that_hold_it": {"Ga": 1.74}}, "the_slab's_gap_on_these_k_points_eV": 2.51}, "frozen_removal_energy": {"about": "The energy to take the kicked atoms far away with every atom frozen, theirs and the slab's, as single points on the r²SCAN structure. The slab and the free atoms are each neutral, and each the lowest that a few starting spins led to. The other methods start from r²SCAN's electronic states, and only rVV10 has long-range dispersion. Nothing relaxes, so it's more than a desorption energy.", "eV": {"r²SCAN": 5.91, "r²SCAN+rVV10": 5.99, "PBEsol": 6.03, "RPBE": 5.4, "HSE06": 5.77}, "the_methods": "agree that it costs energy", "spread_eV": 0.63, "spread_%_of_r²SCAN's": 10.7, "moments_in_r²SCAN_μB": {"free F": 1, "the slab that is left": 1.0}}, "trials_in_r²SCAN": [{"kick_eV": 5.848, "outcome": "F comes clear, but would fall back", "after_fs": 64, "steps_calculated": 37, "highest_rise_Å": 2.84, "kinetic_energy_along_the_normal_eV": 0.61, "binding_that_remains_eV": 0.91, "spare_eV": -0.32, "gained_by_changes_of_spin_state_eV": 0.02, "drift_of_the_total_energy_%_of_the_kick": 0.3}, {"kick_eV": 6.17, "outcome": "F leaves", "after_fs": 58, "steps_calculated": 36, "highest_rise_Å": 2.83, "kinetic_energy_along_the_normal_eV": 0.95, "binding_that_remains_eV": 0.9, "spare_eV": 0.02, "gained_by_changes_of_spin_state_eV": 0.02, "drift_of_the_total_energy_%_of_the_kick": 0.5}, {"kick_eV": 6.509, "outcome": "F leaves", "after_fs": 53, "steps_calculated": 36, "highest_rise_Å": 2.84, "kinetic_energy_along_the_normal_eV": 1.28, "binding_that_remains_eV": 0.9, "spare_eV": 0.35, "gained_by_changes_of_spin_state_eV": 0.03, "drift_of_the_total_energy_%_of_the_kick": 0.3}, {"kick_eV": 8.575, "outcome": "F leaves", "after_fs": 40, "steps_calculated": 32, "highest_rise_Å": 2.86, "kinetic_energy_along_the_normal_eV": 3.36, "binding_that_remains_eV": 0.92, "spare_eV": 2.4, "gained_by_changes_of_spin_state_eV": 0.01, "drift_of_the_total_energy_%_of_the_kick": 0.3}], "the_slowest_flight_that_left": {"about": "In r²SCAN, after the kick of 6.17 eV. The rise, the kinetic energy and the pull are along the normal, for the centre of mass of the kicked atoms with any ligands that hung on them, less any that have broken away. Their moment is that within the PAW spheres, which hold only part of it.", "columns": ["fs", "rise_Å", "kinetic_energy_eV", "the_cell's_potential_energy_eV", "pull_back_eV_per_Å", "moment_μB"], "rows": [[6.99, 0.54, 5.2, 0.95, 2.9, 0.0], [14.96, 1.07, 3.63, 2.48, 2.85, 0.0], [22.93, 1.51, 2.51, 3.56, 2.22, 0.0], [34.74, 2.04, 1.55, 4.48, 1.43, 0.0], [49.34, 2.57, 1.09, 4.85, 0.59, 0.43]], "hardest_pull_eV_per_Å": 3.0, "at_a_rise_of_Å": 0.89, "as_F_comes_clear": {"angle_from_the_normal_deg": 7, "kinetic_energy_of_its_sideways_motion_eV": 0.01, "kinetic_energy_of_the_slab_eV": 0.25, "largest_move_of_an_atom_of_the_slab_Å": 0.15}}, "least_energy_of_a_particle_that_could_give_the_kick": {"about": "By the kinematics of one elastic head-on collision, from the r²SCAN threshold. They hold only for one direct hit from behind the atom, as by an electron that has crossed a thin foil, and aren't thresholds for a plasma's ions.", "an_ion_eV": {"He": 10.7, "Ne": 6.16, "Ar": 7.05, "Kr": 10.2, "Xe": 13.9}, "an_electron_keV": 50.8}, "tests_of_the_method": {"The frozen removal energy in r²SCAN on a shifted 2×2 mesh": {"eV": 6.06, "difference_eV": 0.15, "difference_%": 2.5}}, "structure": {"about": "In Å, with atoms counted from 0.", "cell": [[11.006, 0.0, 0.0], [-5.503, 9.531, 0.0], [0.0, 0.0, 25.2]], "symbols": ["N", "N", "N", "N", "N", "N", "N", "N", "N", "N", "N", "N", "Ga", "Ga", "Ga", "Ga", "Ga", "Ga", "Ga", "Ga", "Ga", "Ga", "Ga", "Ga", "N", "N", "N", "N", "N", "N", "N", "N", "N", "N", "N", "N", "Ga", "Ga", "Ga", "Ga", "Ga", "Ga", "Ga", "Ga", "Ga", "Ga", "Ga", "Ga", "N", "N", "N", "N", "N", "N", "N", "N", "N", "N", "N", "N", "Ga", "Ga", "Ga", "Ga", "Ga", "Ga", "Ga", "Ga", "Ga", "Ga", "Ga", "Ga", "N", "N", "N", "N", "N", "N", "N", "N", "N", "N", "N", "N", "Ga", "Ga", "Ga", "Ga", "Ga", "Ga", "Ga", "Ga", "Ga", "Ga", "Ga", "Ga", "H", "H", "H", "H", "H", "H", "H", "H", "H", "F", "F", "F", "F", "F", "F", "F", "F", "F"], "positions": [[-0.917, 4.766, 2.953], [-0.921, 7.943, 3.02], [-3.667, 9.528, 3.02], [1.836, 3.18, 3.02], [1.836, 6.351, 3.02], [4.586, 1.588, 2.953], [4.582, 4.766, 3.02], [4.586, 7.943, 2.953], [7.339, 0.003, 3.02], [7.339, 3.174, 3.02], [-3.667, 6.357, 3.02], [10.085, 1.588, 3.02], [-1.795, 6.286, 3.603], [3.708, 0.068, 3.603], [0.917, 1.588, 3.64], [0.838, 4.766, 3.603], [0.917, 7.943, 3.64], [3.708, 3.109, 3.603], [3.708, 6.422, 3.603], [3.708, 9.463, 3.603], [6.341, 1.588, 3.603], [6.42, 4.766, 3.64], [6.341, 7.943, 3.603], [-1.795, 3.245, 3.603], [-1.834, 6.354, 5.559], [3.668, 0.0, 5.559], [0.917, 1.588, 5.559], [0.917, 4.766, 5.559], [0.917, 7.943, 5.559], [3.668, 3.177, 5.559], [3.668, 6.354, 5.559], [9.171, 0.0, 5.559], [6.42, 1.588, 5.559], [6.42, 4.766, 5.559], [-4.586, 7.943, 5.559], [-1.834, 3.177, 5.559], [-0.917, 4.766, 6.197], [-0.917, 7.943, 6.197], [1.834, 0.0, 6.197], [1.834, 3.177, 6.197], [1.834, 6.354, 6.197], [4.586, 1.588, 6.197], [4.586, 4.766, 6.197], [4.586, 7.943, 6.197], [7.337, 0.0, 6.197], [7.337, 3.177, 6.197], [-3.668, 6.354, 6.197], [-0.917, 1.588, 6.197], [-0.935, 4.746, 8.126], [-0.888, 7.937, 8.124], [1.83, 0.002, 8.157], [1.825, 3.149, 8.125], [1.834, 6.359, 8.157], [4.612, 1.595, 8.126], [4.57, 4.785, 8.124], [4.586, 7.942, 8.192], [1.832, 9.529, 8.19], [7.337, 3.177, 8.157], [-3.677, 6.377, 8.124], [-0.914, 1.59, 8.191], [-1.834, 6.354, 8.72], [3.69, 0.0, 8.725], [0.926, 1.582, 8.847], [0.906, 4.747, 8.725], [0.919, 7.932, 8.846], [3.669, 3.177, 8.72], [3.659, 6.351, 8.84], [9.172, 0.0, 8.849], [6.422, 1.599, 8.84], [6.409, 4.784, 8.731], [-4.577, 7.949, 8.84], [9.161, 3.182, 8.84], [-1.834, 6.355, 10.627], [3.787, 0.0, 10.624], [0.967, 1.562, 10.852], [0.858, 4.662, 10.625], [0.916, 7.887, 10.85], [3.668, 3.178, 10.627], [3.621, 6.324, 10.845], [9.171, 0.0, 10.834], [6.419, 1.644, 10.845], [6.36, 4.869, 10.629], [-4.536, 7.968, 10.845], [9.123, 3.206, 10.847], [-0.93, 4.832, 11.342], [-0.968, 7.899, 11.343], [2.037, -0.001, 11.416], [1.899, 3.199, 11.344], [1.733, 6.178, 11.416], [4.535, 1.633, 11.341], [4.571, 4.699, 11.344], [4.596, 7.924, 11.429], [7.317, 0.001, 11.434], [7.235, 3.352, 11.416], [-3.603, 6.333, 11.345], [-0.908, 1.605, 11.434], [-0.904, 7.943, 2.0], [1.827, 0.012, 2.0], [1.827, 3.165, 2.0], [1.827, 6.366, 2.0], [4.599, 4.766, 2.0], [1.827, 9.519, 2.0], [7.33, 3.189, 2.0], [7.33, 6.342, 2.0], [-0.904, 1.588, 2.0], [-2.393, 8.099, 12.69], [3.118, 1.436, 12.692], [2.441, 4.535, 12.69], [-0.045, 5.965, 12.691], [4.747, 7.661, 13.189], [7.009, 0.006, 13.193], [5.458, 3.564, 12.69], [7.943, 5.005, 12.691], [-0.761, 1.868, 13.194]], "held_atoms": [0, 1, 2, 3, 4, 5, 6, 7, 8, 9, 10, 11, 12, 13, 14, 15, 16, 17, 18, 19, 20, 21, 22, 23, 24, 25, 26, 27, 28, 29, 30, 31, 32, 33, 34, 35, 36, 37, 38, 39, 40, 41, 42, 43, 44, 45, 46, 47, 96, 97, 98, 99, 100, 101, 102, 103, 104], "kicked_atoms": [105], "direction_of_the_kick": [0, 0, 1], "moves_of_over_0.2_Å_by_the_end_of_the_trial_at_6.17_eV": {"F 105": [0.16, 0.06, 2.83]}}, "notes_on_the_results": {"doubts": ["At 5.848 eV much binding remained where the trajectory stopped, 0.91 eV (16% of the kick). That usually means that the fragment still shares charge with the slab, which r²SCAN exaggerates. Any further loss to the slab is neglected."]}, "run_times": ["r²SCAN relaxation in VASP (114 atoms): 793 s on 32 vCPUs (Intel Xeon).", "single point in VASP (r²SCAN), 8 runs (113 to 114 atoms): 144 to 2,037 s each on 32 vCPUs (AMD EPYC, Intel Xeon).", "single points of a free atom or molecule in VASP, in several spin states (r²SCAN) (1 atoms): 45 s on 16 vCPUs (AMD EPYC).", "a leg of a r²SCAN trajectory in VASP, 8 runs (114 atoms): 916 to 4,828 s each on 32 vCPUs (AMD EPYC).", "single points in VASP (r²SCAN, r²SCAN+rVV10, PBEsol, RPBE), 2 runs (113 to 114 atoms): 204 to 562 s each on 32 vCPUs (AMD EPYC).", "single points of a free atom or molecule in VASP, in several spin states (r²SCAN, r²SCAN+rVV10, PBEsol, RPBE) (1 atoms): 59 s on 16 vCPUs (AMD EPYC).", "r²SCAN single point in VASP, with Bader's charges by critic2 (114 atoms): 163 s on 32 vCPUs (Intel Xeon).", "single points in VASP (r²SCAN, HSE06), 2 runs (113 to 114 atoms): 804 to 2,364 s each on 32 vCPUs (AMD EPYC).", "single points of a free atom or molecule in VASP, in several spin states (r²SCAN, HSE06) (1 atoms): 47 s on 16 vCPUs (AMD EPYC)."]}